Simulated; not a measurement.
{"formula": "K3PaSn2S6", "space_group": "C2/m", "property": "point defect", "of": {"defect": "Sb on Sn's site"}, "method": {"name": "HSE06 supercell at one k-point, with the atoms held where r²SCAN+rVV10 left them after a search in PBEsol, and corrected for its size", "program": "VASP 6.6.1, with our DFT code for the band gap and the permittivities, and pydefect 0.10.1 for the correction"}, "notes": ["Charges from +1 to −1 were calculated, in a supercell of 48 atoms whose images lie 11.2 Å apart. There, at one mean-value k-point, away from Γ, VASP relaxed eleven defect structures with PBEsol, and then, with r²SCAN+rVV10, the best at each charge that the defect held. A relaxation stops, often at its first step in the second functional, once it is predicted to gain under 4 meV more in the first or 8 meV in the second, and that gain is counted. One that runs out of steps may have up to 50 meV left. The size correction (after Kumagai and Oba) uses a static permittivity of 7 to 42 by axis.", "Only the nearest neighbours are listed, so longer bonds may be left out.", "The remaining notes are on the crystal's structure and ground state.", "Few compounds of Pa have been made, so a missing competing phase is likelier than usual.", "The gap in r²SCAN+rVV10 is typically 20 to 30% too narrow, by our tests.", "With spin–orbit coupling a gap in r²SCAN+rVV10 is usually too narrow, so it needn't be nearer the real one than the gap without."], "caution": "Some of these results are doubtful; see the notes after them.", "values": {"host_band_gap_eV": 2.06, "stable_charges": [1, 0], "transition_levels": [{"charges": "+1/0", "above_valence_band_eV": 1.17, "below_conduction_band_eV": 0.89}]}, "structure": {"cell": {"a": 7.24, "b": 12.52, "c": 7.479, "beta": 108.74}, "sites": [["K", "2a", 0, 0, 0], ["K", "4g", 0, 0.3246, 0], ["Pa", "2d", 0, 0.5, 0.5], ["Sn", "4h", 0, 0.1653, 0.5], ["S", "4i", 0.2609, 0, 0.7071], ["S", "8j", 0.2228, 0.3454, 0.7049]], "relaxed_in": "r²SCAN+rVV10", "starting_structure": "a calculated one from the Alexandria database"}, "ground_state": {"method": "r²SCAN+rVV10", "program": "our DFT code", "energy_above_hull_meV_per_atom": 0, "magnetic_order": "none"}, "notes_on_the_results": {"notes": ["VASP then ran HSE06 on four of the defect's structures and on the perfect cell, with the atoms held. Those are the states that were stable in r²SCAN or might become so, and the hybrid hasn't tested any other charge. The valence-band top is the perfect cell's highest level, moved by r²SCAN's step from its k-point to the true top, and the gap of 2.1 eV is HSE06's by our DFT code. These values leave out spin–orbit coupling, which narrows the ground state's gap by 0.16 eV.", "As the Fermi level rises through the gap, the defect's charge goes from +1 to 0. (+1/0) lies 1.17 eV above the valence-band top and 0.89 eV below the conduction-band bottom. No negative state was found to be stable in the gap (though the crossing (0/−1) lies only 0.20 eV inside the conduction band).", "Counting from the valence-band top, the study from r²SCAN+rVV10's energies, in the same gap, has (+1/0) at 1.29 eV; (0/−1) at 1.76 eV.", "At a charge of +1, it has 6 S at 2.75 to 2.82 Å, where Sn had 6 S at 2.90 Å. At a charge of 0, with one unpaired electron and 93% of the atoms' spin on one Pa, it has 6 S at 2.67 to 2.90 Å, where Sn had 6 S at 2.90 Å.", "Much of the conduction-band bottom lies on Pa, whose 5f levels r²SCAN+rVV10 misplaces, so the defect's levels are less sure than usual."], "on_the_method": {"known_error": "Twenty donors' levels were 0.13 eV from measured ones on average, but the eight deeper than 0.1 eV were 0.3 off and the worst 1.2."}}, "run_times": {"this_property": ["Our DFT code, r²SCAN single point, 2 runs (12 atoms): 7 s (30 k-points) and 18 s (5×5×5 k-mesh) on 4 vCPUs (AMD EPYC).", "Our DFT code, r²SCAN single point with band energies, 2 runs (12 atoms, 30 k-points): 7 s (bands at 56 k-points) and 9 s (bands at 77 k-points) on 16 vCPUs (AMD EPYC).", "Our DFT code, r²SCAN single point with band energies (12 atoms, 63 k-points, bands at 4 k-points): 15 s on 4 vCPUs (AMD EPYC).", "Our DFT code, HSE06 single point with band energies (12 atoms, 60 k-points, bands at 4 k-points): 3.3 min on 16 vCPUs (Intel Xeon).", "Our DFT code, r²SCAN DFPT Γ-point phonons, permittivity and Born charges with their ground state (12 atoms, 84 k-points, 128-point k-mesh for the field's response in a reduced basis, 1,152-point k-mesh for the sum of the electric susceptibility): 14 min on 16 vCPUs (AMD EPYC).", "pydefect, finite-size charge corrections, 20 runs: 2 to 3 s each on 4 vCPUs, summing to 46 s.", "Its runs, timed or not, include those on the perfect crystal, and the semilocal search for the defect's structures."]}}